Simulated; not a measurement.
{"formula": "YAg3S3", "space_group": "R-3", "property": "effective masses", "method": {"name": "r²SCAN without spin–orbit coupling or phonons, as the bare bands' conductivity masses, averaged over each edge's carriers at 300 K", "program": "The DFT code and BoltzTraP2 26.3.1", "known_error": "In our tests against HSE06 with spin–orbit coupling, r²SCAN's mean masses were 8% off for the electrons of 12 semiconductors and 13% off for the holes of nine, which were mostly too light."}, "notes": ["A carrier's mass is the harmonic mean over directions.", "The distance to the next band is the least at one k-point, among the states within 0.1 eV of the edge.", "The remaining notes are on the crystal's structure and ground state.", "r²SCAN puts Cu's and Ag's filled d levels too high, so such a compound's gap is typically 0.6 to 1.1 eV too narrow, and can close."], "caution": "The crystal's structure or ground state is in some doubt; see the notes after the results.", "values": {"electron_mass_mₑ": 0.39, "electron_masses_by_direction_mₑ": {"in the ab plane": 0.65, "along c": 0.22}, "electron_density_of_states_mass_mₑ": 0.41, "effective_density_of_conduction_states_at_300_K_per_cm3": 6.6e+18, "conduction_bottom_at": "Γ", "distance_to_the_next_conduction_band_eV": 0.99, "hole_mass_mₑ": 0.71, "hole_masses_by_direction_mₑ": {"in the ab plane": 1.1, "along c": 0.43}, "hole_density_of_states_mass_mₑ": 1.3, "effective_density_of_valence_states_at_300_K_per_cm3": 3.8e+19, "valence_top_at": "Γ", "distance_to_the_next_valence_band_eV": 0.17}, "structure": {"cell": {"a": 7.231, "c": 19.926}, "sites": [["Ag", "18f", 0.0065, 0.2448, 0.1162], ["Y", "6c", 0, 0, 0.3368], ["S", "18f", 0.0065, 0.388, 0.9207]], "relaxed_in": "r²SCAN", "starting_structure": "a calculated one from the Alexandria database"}, "ground_state": {"method": "r²SCAN", "program": "dft", "energy_above_hull_meV_per_atom": 31, "magnetic_order": "none"}, "notes_on_the_results": {"notes": ["The remaining notes are on the crystal's structure and ground state.", "The crystal's relaxation moved far from the starting structure."]}, "run_times": {"this_property": ["r²SCAN single point with band energies (14 atoms, 50 k-points, bands at 40 k-points): 26 s on 4 vCPUs (AMD EPYC).", "r²SCAN single point with band energies, 5 runs (14 atoms, 50 k-points): from 16 s (bands at 128 k-points) to 26 s (bands at 260 k-points) on 16 vCPUs (AMD EPYC), summing to 1.7 min.", "BoltzTraP2, band interpolation and Boltzmann transport (14 atoms, 4 bands, 666 irreducible k-points): 29 s on 4 vCPUs (Intel Xeon).", "Together these used 31 vCPU-minutes."]}}